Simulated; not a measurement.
{"formula": "AgBi3Te5", "space_group": "C2/m", "property": "relaxed structure and formation energy", "method": {"name": "r²SCAN+rVV10", "program": "dft"}, "notes": ["A learned potential took the relaxation's first steps, and DFT finished it. No distortion of lower symmetry was looked for, except any that an order of spins or orbitals brings, so the crystal may be unstable against one.", "The values with spin–orbit coupling rest on a further run, with no atom moved. All the others leave it out. In our tests on four compounds of Pb, formation energies lay 0.12 eV per atom below measured enthalpies on average without the coupling, and 0.03 below with it.", "The hull is built from a list of measured and predicted phases of these elements, in the same method. Most of those were relaxed by a learned potential and then loosely by DFT, which in a few left the potential's cell as it was.", "In our tests the cohesive energies of 22 transition metals missed by 0.4 eV per atom on average, and a compound carries its elements' errors in proportion.", "Without spin–orbit coupling, which lowers free atoms of Tl, Pb, Bi and Po, the cohesive energy is too high.", "A label such as Ag1 counts that element's sites, in the structure's order.", "The formation energy is relative to fcc Ag, rhombohedral Bi and trigonal Te.", "Our list of phases has no other structure of this formula, so none was compared.", "Its band edges weren't searched for again with spin–orbit coupling, so its gap with that may be too wide. Its two gaps alone don't show whether spin–orbit coupling has inverted the bands.", "r²SCAN+rVV10 puts Cu's and Ag's filled d levels too high, so such a compound's gap is typically 0.6 to 1.1 eV too narrow, and can close.", "With spin–orbit coupling a gap in r²SCAN+rVV10 is usually too narrow, unless the bands are inverted, so it needn't be nearer the real one than the gap without."], "caution": "Some of these results are doubtful; see the notes after them.", "values": {"formation_energy_eV_per_atom": -0.212, "energy_above_hull_meV_per_atom": 25, "cohesive_energy_eV_per_atom": 2.8, "band_gap_eV": 0.4, "gap_is_direct": false, "least_direct_gap_eV": 0.46, "density_g_per_cm3": 7.67, "volume_Å3_per_atom": 33.01, "magnetic_order": "none", "formation_energy_with_spin_orbit_eV_per_atom": -0.149, "band_gap_with_spin_orbit_eV": 0.06, "least_direct_gap_with_spin_orbit_eV": 0.11, "dimensions_of_bonding": 3, "is_polar": false, "nearest_neighbours_Å": {"Ag–Te": 2.81, "Bi–Te": 2.94}, "neighbours": {"Ag1": "6 Te (2 at 2.81 and 4 at 3.09 Å) [AgTe₆ octahedron, angles 85 to 95°]", "Ag2": "6 Te (2 at 2.83 and 4 at 3.14 Å) [AgTe₆ octahedron, uneven bonds]", "Bi1 and Bi2": "6 Te at 3.01 to 3.24 Å [BiTe₆ octahedron, angles 81 to 98°]", "Bi3": "5 Te (1 at 2.94, 2 at 3.12 and 2 at 3.19 Å) [2 more Te at 3.83 Å]", "Te1": "1 Ag at 2.81 Å and 3 Bi (1 at 3.01 and 2 at 3.12 Å)", "Te2": "4 Bi (2 at 3.08 and 2 at 3.24 Å) and 2 Ag at 3.14 Å", "Te3": "3 Bi (1 at 3.04 and 2 at 3.10 Å)", "Te4": "3 Bi (1 at 2.94 and 2 at 3.19 Å) and 2 Ag at 3.09 Å", "Te5": "1 Ag at 2.83 Å and 4 Bi (2 at 3.19 and 2 at 3.21 Å)"}, "lowest_mixture_of_other_formulas": [{"formula": "Bi2Te3", "space_group": "R-3m", "share_of_atoms": 0.833, "formation_energy_eV_per_atom": -0.268, "structure_is_from": "the Materials Project"}, {"formula": "Ag2Te", "space_group": "P2_1/c", "share_of_atoms": 0.167, "formation_energy_eV_per_atom": -0.081, "structure_is_from": "the Materials Project"}], "energy_above_that_mixture_meV_per_atom": 25}, "structure": {"cell": {"a": 14.661, "b": 4.412, "c": 18.42, "beta": 94.15}, "sites": [["Ag", "2a", 0, 0, 0], ["Ag", "2d", 0, 0.5, 0.5], ["Bi", "4i", 0.0295, 0, 0.2862], ["Bi", "4i", 0.2424, 0, 0.6069], ["Bi", "4i", 0.2809, 0, 0.1058], ["Te", "4i", 0.0707, 0, 0.8623], ["Te", "4i", 0.1328, 0, 0.4476], ["Te", "4i", 0.3369, 0, 0.7592], ["Te", "4i", 0.357, 0, 0.9627], ["Te", "4i", 0.4084, 0, 0.3596]], "relaxed_in": "r²SCAN+rVV10", "before_relaxation": {"source": "a guess, made by putting other elements into another crystal's structure, and relaxing or resizing it with learned potentials", "space_group": "C2/m", "cell": {"a": 14.886, "b": 4.452, "c": 18.514, "beta": 94.57}, "sites": [["Ag", "2a", 0, 0, 0], ["Ag", "2d", 0, 0.5, 0.5], ["Bi", "4i", 0.0268, 0, 0.2879], ["Bi", "4i", 0.2453, 0, 0.6082], ["Bi", "4i", 0.283, 0, 0.1039], ["Te", "4i", 0.0722, 0, 0.8628], ["Te", "4i", 0.1329, 0, 0.4477], ["Te", "4i", 0.3419, 0, 0.758], ["Te", "4i", 0.3559, 0, 0.9613], ["Te", "4i", 0.406, 0, 0.3601]]}}, "notes_on_the_results": {"notes": ["With a gap as narrow as this crystal's, r²SCAN+rVV10 can put the wrong valley lowest, as it does in Ge.", "Through its 6 Te, Ag1 shares edges with 2 Ag and 6 Bi, and corners with 6 Bi. Through its 6 Te, Ag2 shares edges with 2 Ag and 10 Bi, and corners with 4 Bi. Through its 6 Te, Bi1 shares edges with 2 Ag and 5 Bi, and corners with 1 Ag and 5 Bi (Bi–Te–Bi 117 to 178°). Through its 6 Te, Bi2 shares edges with 3 Ag and 7 Bi, and corners with 2 Ag and 3 Bi (Bi–Te–Bi 165 to 178°). Through its 5 Te, Bi3 shares edges with 3 Ag and 4 Bi, and corners with 2 Ag and 2 Bi (Bi–Te–Bi 117°).", "The relaxed crystal is itself among the listed phases, one built by analogy with a form of AgBi₃S₅.", "No moments survive from a start with parallel spins.", "The band gap is indirect, from the zone-boundary point k = (1, 0, 0) to the zone-boundary point k = (1, 0, −0.5). At their nearest, the two edges' k-points lie 0.17 Å⁻¹ apart. The least direct gap lies at a point near k = (0.93, 0, 0.21). Here k is in the reciprocal axes of the conventional cell."], "on_the_method": {"known_error": "On compounds with a large volume per atom in our tests, it missed measured formation enthalpies by 0.06 eV per atom and volumes by 1.7% on average. Its competing phases and elements may have used any of our builds. Put on one zero, their energies agreed within 0.13 meV per atom in nine of ten, but about one magnetic run in fifty ended in another state."}}, "run_times": {"relaxation_and_ground_state": ["The learned potential PET-MAD, first guess at the structure, which DFT may not use (18 atoms): 16 s on 4 vCPUs (AMD EPYC).", "r²SCAN+rVV10 single point, 3 runs (18 atoms): from 12 s (15 k-points, spin-polarised) to 25 s (96 k-points) on 16 vCPUs (AMD EPYC), summing to 53 s.", "r²SCAN+rVV10 single point (18 atoms, 24 k-points): 31 s on 4 vCPUs (AMD EPYC).", "r²SCAN+rVV10 relaxation (18 atoms, 40 k-points, 7 steps): 25 s on 16 vCPUs (AMD EPYC).", "r²SCAN+rVV10 single point with band energies, 5 runs (18 atoms, 48 k-points): from 13 s (bands at 11 k-points) to 25 s (bands at 60 k-points) on 16 vCPUs (AMD EPYC), summing to 88 s.", "r²SCAN+rVV10+SOC single point with band energies (18 atoms, 24 k-points, bands at 11 k-points): 28 s on 16 vCPUs (AMD EPYC).", "Together these used 55 vCPU-minutes."]}}